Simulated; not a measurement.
{"material": "amorphous GaNdO₃ on 4H-SiC", "family": "amorphous insulators on GaN and silicon carbide", "design": {"channel": "4H-SiC", "host": "Nd", "guest": "Ga", "share": 0.5, "nitrogen": 0}, "what": "one cell of amorphous GaNdO₃", "formula": "Ga21Nd21O63", "method": "Quenched from the melt with the learned potential PET-MAD, which also gave the vibrations, and relaxed with its cell in r²SCAN (our DFT code). The gap with vibrations is from one snapshot, so its difference from the gap at rest is noisy. A gap is at Γ. It passes over one filled level for every 20 anions, and up to as many empty ones that are spread over fewer than ten atoms. The optical permittivity is from r²SCAN in VASP.", "check_against_measurements": {"summary": "Barriers for holes were compared with 18 photoemission values from three groups, mostly of simple oxides on GaN. A change of insulator within one group's values was 0.63 eV off, against 1.03 eV for predicting no change, but among the metal oxides alone it was hardly better than predicting no change. Barriers for electrons failed the same check (1.6 eV off, no better than no change), and oxynitrides, the interface's own dipole and the other properties are unchecked.", "properties": {"barrier for holes": {"bar": "missed, with an error in a change of 0.63 eV, where 0.5 was allowed and predicting no change gives 1.03", "least_change_taken_as_resolved": "0.65 eV"}}, "failed": {"barrier for electrons": "an error in a change of 1.63 eV, against a bar of 0.50 and 1.60 for predicting no change"}}, "known_limit": "Against 12 measured cases on GaN and SiC, ten of this method's conduction edges were within about 0.8 eV, as often high as low. MgO's was about 3 eV too low, and that of an oxide of Al and Ti 1.5 eV too high. So a change in the barrier for electrons between insulators was no better than predicting none. Where our DFT code holds a lanthanide's 4f shell in the core, it uses pslibrary's PAW files with an added f projector. That projector was set by agreement with VASP, so a repeat in VASP isn't wholly independent.", "caveats": ["The learned potential treated Nd as La. DFT has Nd with its 4f shell in the core, so the edges leave out any 4f levels.", "By our own rule, a cell is partly crystallised if its cations' strongest Bragg peak is over half a perfect crystal's. Glassy ones have 0.15 to 0.4 of it, and some lie between.", "The hybrid's gaps of these glasses can miss those of real films by about 2 eV either way. Silica's is 9.9 eV against a measured 8.9 (Afanas'ev and Stesmans, 2000), and MgO's barriers on GaN are 2.3 eV for holes and 0.1 for electrons, against a measured 1.2 and 2.8 (Supardan and colleagues, 2019)."], "quench_ps": 13.8, "partly_crystallised": false, "density_g_cm3": 5.788, "optical_permittivity_zz": 3.638, "gap_ev": {"r2scan": 3.573, "hse06": 4.619, "dielectric_dependent_pbe0": 5.587, "dielectric_dependent_pbe0_with_vibrations": 5.304}, "cations": {"Ga": {"anions_around": 4.048, "median_bond_angstrom": 1.85}, "Nd": {"anions_around": 6.619, "median_bond_angstrom": 2.426}}, "largest_force_left_ev_angstrom": 0.021, "structure_from_learned_potential": {"lattice_angstrom": [[11.856, 0.0, 0.0], [0.0, 11.856, 0.0], [0.0, 0.0, 11.856]], "sites_fractional": [["O", 0.499, 0.0799, 0.0777], ["Ga", 0.4871, 0.9553, 0.9763], ["Nd", 0.7553, 0.4193, 0.4152], ["Nd", 0.9889, 0.669, 0.143], ["Ga", 0.9899, 0.0585, 0.1315], ["Ga", 0.7435, 0.4119, 0.72], ["O", 0.1253, 0.0149, 0.8503], ["O", 0.4865, 0.8744, 0.5481], ["O", 0.1254, 0.9945, 0.1515], ["O", 0.3431, 0.9823, 0.9345], ["O", 0.1624, 0.7504, 0.1855], ["O", 0.1752, 0.7107, 0.4467], ["Nd", 0.5478, 0.6821, 0.5071], ["Nd", 0.4603, 0.4472, 0.7859], ["O", 0.7629, 0.701, 0.4592], ["Nd", 0.2374, 0.1308, 0.5338], ["Ga", 0.7974, 0.6702, 0.6135], ["Nd", 0.6755, 0.6269, 0.1916], ["Ga", 0.9577, 0.4443, 0.2571], ["Ga", 0.9727, 0.2011, 0.3431], ["O", 0.3281, 0.0354, 0.6851], ["O", 0.5747, 0.0824, 0.653], ["O", 0.633, 0.9496, 0.9196], ["O", 0.9846, 0.1985, 0.055], ["O", 0.6038, 0.3495, 0.6718], ["Ga", 0.8897, 0.834, 0.9653], ["Nd", 0.6491, 0.7427, 0.8624], ["O", 0.5173, 0.0218, 0.33], ["O", 0.3706, 0.4622, 0.9707], ["Nd", 0.7044, 0.0827, 0.3767], ["O", 0.98, 0.4424, 0.0972], ["O", 0.5352, 0.8367, 0.079], ["Nd", 0.2628, 0.6087, 0.3039], ["O", 0.7091, 0.4531, 0.1054], ["O", 0.795, 0.1534, 0.9109], ["Nd", 0.2482, 0.6095, 0.6185], ["O", 0.0809, 0.5278, 0.597], ["Ga", 0.4313, 0.9184, 0.4104], ["Nd", 0.041, 0.864, 0.7218], ["O", 0.2904, 0.4096, 0.3123], ["O", 0.4534, 0.7767, 0.3437], ["O", 0.7141, 0.1366, 0.1944], ["O", 0.5654, 0.6037, 0.9915], ["Nd", 0.9967, 0.3605, 0.6021], ["Ga", 0.2083, 0.3174, 0.7892], ["O", 0.8274, 0.8515, 0.8261], ["O", 0.1282, 0.2205, 0.3599], ["O", 0.7149, 0.8751, 0.2873], ["O", 0.9509, 0.4284, 0.4248], ["Ga", 0.9367, 0.0417, 0.5448], ["Nd", 0.9822, 0.1682, 0.8444], ["O", 0.4064, 0.2503, 0.5455], ["O", 0.3923, 0.5571, 0.4833], ["O", 0.3682, 0.2008, 0.2396], ["Nd", 0.198, 0.8694, 0.0218], ["Ga", 0.466, 0.9658, 0.6705], ["O", 0.2814, 0.4322, 0.7225], ["Ga", 0.5532, 0.2247, 0.5902], ["Nd", 0.1322, 0.8998, 0.3319], ["O", 0.0893, 0.3381, 0.8876], ["O", 0.9192, 0.04, 0.7008], ["O", 0.4311, 0.6338, 0.7307], ["Ga", 0.8211, 0.8313, 0.389], ["O", 0.8812, 0.3026, 0.2643], ["O", 0.565, 0.3332, 0.9466], ["O", 0.3428, 0.7275, 0.952], ["O", 0.9564, 0.7895, 0.3221], ["O", 0.4116, 0.6435, 0.1672], ["O", 0.9409, 0.0633, 0.2806], ["O", 0.791, 0.7441, 0.053], ["Ga", 0.2306, 0.2778, 0.2582], ["Nd", 0.7339, 0.0358, 0.7787], ["Ga", 0.2705, 0.0662, 0.8265], ["Nd", 0.3998, 0.2701, 0.0324], ["O", 0.0772, 0.549, 0.2765], ["O", 0.9367, 0.7313, 0.6259], ["O", 0.8589, 0.3125, 0.7336], ["O", 0.2065, 0.2992, 0.1078], ["O", 0.2941, 0.9844, 0.4203], ["O", 0.6963, 0.5098, 0.8312], ["O", 0.9125, 0.1869, 0.4875], ["O", 0.4802, 0.8641, 0.7893], ["O", 0.2231, 0.7774, 0.7374], ["Ga", 0.0737, 0.3345, 0.0421], ["Ga", 0.4077, 0.603, 0.0172], ["Ga", 0.434, 0.7979, 0.1892], ["Nd", 0.993, 0.6283, 0.4519], ["O", 0.8945, 0.969, 0.0457], ["O", 0.3089, 0.2174, 0.8593], ["O", 0.6023, 0.5248, 0.3625], ["O", 0.3397, 0.9219, 0.1887], ["O", 0.0783, 0.9825, 0.5308], ["O", 0.6647, 0.7112, 0.6742], ["Ga", 0.6398, 0.4657, 0.9699], ["Ga", 0.3633, 0.7584, 0.8005], ["O", 0.796, 0.5074, 0.6006], ["O", 0.1308, 0.2289, 0.6827], ["Ga", 0.4197, 0.0566, 0.212], ["Nd", 0.786, 0.2665, 0.0773], ["Nd", 0.4513, 0.3855, 0.4067], ["Nd", 0.7032, 0.9584, 0.1133], ["O", 0.8417, 0.558, 0.2668], ["O", 0.0296, 0.7721, 0.9639], ["O", 0.6307, 0.2564, 0.4534], ["O", 0.8195, 0.9554, 0.4875]]}, "structure_after_r2scan": {"lattice_angstrom": [[12.177, -0.262, 0.084], [-0.262, 10.892, 0.001], [0.084, 0.001, 11.906]], "sites_fractional": [["O", 0.4977, 0.115, 0.097], ["Ga", 0.4903, 0.9856, 0.9944], ["Nd", 0.7522, 0.4451, 0.4227], ["Nd", 0.9733, 0.6783, 0.1504], ["Ga", 0.0074, 0.0558, 0.1367], ["Ga", 0.7371, 0.4011, 0.7293], ["O", 0.1372, 0.0119, 0.8541], ["O", 0.4621, 0.8605, 0.5495], ["O", 0.1521, 0.028, 0.1518], ["O", 0.3496, 0.0231, 0.9507], ["O", 0.1473, 0.7642, 0.174], ["O", 0.1876, 0.7187, 0.434], ["Nd", 0.5653, 0.692, 0.4859], ["Nd", 0.4482, 0.419, 0.7627], ["O", 0.7769, 0.6726, 0.4603], ["Nd", 0.2322, 0.1459, 0.5438], ["Ga", 0.8, 0.674, 0.6188], ["Nd", 0.6725, 0.6217, 0.1731], ["Ga", 0.9508, 0.4415, 0.2659], ["Ga", 0.9795, 0.1911, 0.3593], ["O", 0.3261, 0.0375, 0.6818], ["O", 0.5825, 0.0751, 0.6465], ["O", 0.6166, 0.9817, 0.9134], ["O", 0.9982, 0.1988, 0.0551], ["O", 0.6069, 0.3483, 0.6625], ["Ga", 0.8973, 0.8101, 0.9448], ["Nd", 0.6181, 0.7394, 0.8437], ["O", 0.5103, 0.0263, 0.3429], ["O", 0.3544, 0.4581, 0.9537], ["Nd", 0.6978, 0.0663, 0.3608], ["O", 0.9684, 0.447, 0.1], ["O", 0.546, 0.8515, 0.0841], ["Nd", 0.2467, 0.6218, 0.2766], ["O", 0.6895, 0.4275, 0.0913], ["O", 0.8126, 0.1266, 0.9437], ["Nd", 0.2669, 0.6048, 0.5889], ["O", 0.0914, 0.5254, 0.5963], ["Ga", 0.4102, 0.9156, 0.416], ["Nd", 0.0694, 0.8501, 0.7236], ["O", 0.2816, 0.4328, 0.353], ["O", 0.4375, 0.7678, 0.3437], ["O", 0.7361, 0.1109, 0.1857], ["O", 0.5605, 0.6033, 0.9961], ["Nd", 0.9731, 0.3588, 0.6106], ["Ga", 0.1909, 0.3379, 0.7857], ["O", 0.7884, 0.8607, 0.8582], ["O", 0.1315, 0.2188, 0.3741], ["O", 0.7115, 0.8417, 0.2759], ["O", 0.9404, 0.434, 0.4326], ["Ga", 0.9335, 0.0191, 0.5558], ["Nd", 0.9905, 0.1536, 0.8544], ["O", 0.4144, 0.2478, 0.5404], ["O", 0.4412, 0.5411, 0.5256], ["O", 0.3659, 0.2296, 0.2494], ["Nd", 0.1983, 0.8839, 0.0222], ["Ga", 0.4618, 0.9658, 0.6689], ["O", 0.2762, 0.4347, 0.6985], ["Ga", 0.5592, 0.2199, 0.5723], ["Nd", 0.1313, 0.9194, 0.3278], ["O", 0.0834, 0.3512, 0.8929], ["O", 0.9196, 0.0196, 0.7119], ["O", 0.4503, 0.6253, 0.7736], ["Ga", 0.8217, 0.8157, 0.3757], ["O", 0.8894, 0.2832, 0.2715], ["O", 0.532, 0.3197, 0.9175], ["O", 0.3313, 0.7399, 0.9596], ["O", 0.9602, 0.786, 0.3236], ["O", 0.4043, 0.6366, 0.1597], ["O", 0.9675, 0.0429, 0.2874], ["O", 0.8061, 0.724, 0.0535], ["Ga", 0.2279, 0.297, 0.274], ["Nd", 0.7367, 0.0604, 0.7801], ["Ga", 0.2788, 0.0728, 0.8236], ["Nd", 0.3752, 0.2646, 0.0256], ["O", 0.0681, 0.5508, 0.2783], ["O", 0.9374, 0.7405, 0.6286], ["O", 0.835, 0.2775, 0.7461], ["O", 0.2044, 0.3402, 0.1272], ["O", 0.2873, 0.0015, 0.4184], ["O", 0.6935, 0.5117, 0.8344], ["O", 0.9201, 0.18, 0.5016], ["O", 0.4683, 0.8702, 0.7933], ["O", 0.2368, 0.7587, 0.7201], ["Ga", 0.0786, 0.3522, 0.0481], ["Ga", 0.4041, 0.6025, 0.0074], ["Ga", 0.4434, 0.801, 0.1898], ["Nd", 0.0091, 0.6355, 0.4627], ["O", 0.9342, 0.9298, 0.0607], ["O", 0.299, 0.2395, 0.8447], ["O", 0.5997, 0.5334, 0.3453], ["O", 0.3449, 0.9251, 0.1876], ["O", 0.0776, 0.9769, 0.5341], ["O", 0.6657, 0.7218, 0.659], ["Ga", 0.6194, 0.4498, 0.9603], ["Ga", 0.3575, 0.7486, 0.8067], ["O", 0.8097, 0.4976, 0.617], ["O", 0.1082, 0.2332, 0.6888], ["Ga", 0.4202, 0.0742, 0.2267], ["Nd", 0.81, 0.2717, 0.0876], ["Nd", 0.4567, 0.387, 0.3948], ["Nd", 0.7332, 0.9482, 0.0703], ["O", 0.8308, 0.5478, 0.258], ["O", 0.0359, 0.7701, 0.9125], ["O", 0.6368, 0.2576, 0.4378], ["O", 0.8144, 0.9466, 0.4774]]}, "run_times": ["r²SCAN and HSE06 on the channel's crystal in our DFT code (8 atoms): 8 s on 16 vCPUs (Intel Xeon).", "melt, quench and vibrations of the glass with PET-MAD, 6 runs (105 atoms): 993 to 2,172 s each on 4 vCPUs (AMD EPYC, Intel Xeon).", "r²SCAN relaxation of the glass in our DFT code, 6 runs (105 atoms): 308 to 794 s each on 16 vCPUs (AMD EPYC, Intel Xeon).", "levels of the glass in our DFT code, once with HSE06 and twice with dielectric-dependent PBE0, 6 runs (105 atoms): 303 to 572 s each on 16 vCPUs (AMD EPYC, Intel Xeon).", "melt and quench of the insulator on the channel with PET-MAD, 10 runs (280 atoms): 1,232 to 1,582 s each on 16 vCPUs (AMD EPYC).", "r²SCAN relaxation of the stack in our DFT code, 10 runs (376 atoms): 237 to 1,007 s each on 16 vCPUs (Intel Xeon)."]}